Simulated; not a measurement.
{"formula": "HoRh3C", "space_group": "Pm-3m", "property": "relaxed structure and formation energy", "method": {"name": "r²SCAN", "program": "our DFT code", "known_error": "On compounds of trivalent lanthanides with 4f in the core in our tests, it missed measured volumes by 1.5% and five formation enthalpies by 0.1 eV per atom on average. Its competing phases and elements may have used one too. Put on one zero, their energies agreed within 0.13 meV per atom in nine of ten, but about one magnetic run in fifty ended in another state."}, "notes": ["A learned potential took the relaxation's first steps, and DFT finished it. No distortion of lower symmetry was looked for, except any that an order of spins or orbitals brings, so the crystal may be unstable against one.", "The hull is built from a list of measured and predicted phases of these elements, in the same method. Most of those were relaxed by a learned potential and then loosely by DFT, which in a few left the potential's cell as it was.", "The states at the Fermi level are averaged over about 0.1 eV.", "Our list of phases has no other structure of this formula, so none was compared.", "Ho is calculated as trivalent, with its 4f electrons held in the core, so their moment and levels are left out. Its PAW file is pslibrary's, regenerated with an added f projector that was set by agreement with VASP.", "Holding 4f in the core leaves false steps in formation energy from one lanthanide to the next. The energy above the hull mostly cancels these steps. A frozen 4f shell overstates the lanthanides' contraction. In our r²SCAN tests against measured cells, insulators' volumes were typically 2% too large with Pr or Nd and 1 to 2% too small with Dy to Tm, against 0.5% too large with Y, La or Lu."], "values": {"formation_energy_eV_per_atom": -0.596, "energy_above_hull_meV_per_atom": 20, "band_gap_eV": 0.0, "states_at_fermi_level_per_eV_per_atom": 0.09, "unenhanced_sommerfeld_coefficient_mJ_per_K2_per_mol_of_atoms": 0.21, "density_g_per_cm3": 11.4, "volume_Å3_per_atom": 14.15, "magnetic_order_without_4f_moments": "none", "dimensions_of_bonding": 3, "is_polar": false, "nearest_neighbours_Å": {"Rh–C": 2.07, "Ho–Rh": 2.92}, "neighbours": {"Ho": "12 Rh at 2.92 Å [cuboctahedron]", "Rh": "2 C at 2.07 Å (180° apart), 4 Ho at 2.92 Å and 8 Rh at 2.92 Å", "C": "6 Rh at 2.07 Å [CRh₆ octahedron]"}, "lowest_mixture_of_other_formulas": [{"formula": "Ho2Rh6C", "space_group": "Fm-3m", "share_of_atoms": 0.9, "formation_energy_eV_per_atom": -0.684, "structure_is_from": "Alexandria"}, {"formula": "C", "share_of_atoms": 0.1}], "energy_above_that_mixture_meV_per_atom": 20}, "structure": {"cell": {"a": 4.136}, "sites": [["Ho", "1a", 0, 0, 0], ["Rh", "3c", 0, 0.5, 0.5], ["C", "1b", 0.5, 0.5, 0.5]], "relaxed_in": "r²SCAN", "before_relaxation": {"source": "a calculated one from the Materials Project", "space_group": "Pm-3m", "cell": {"a": 4.142}, "sites": [["Ho", "1a", 0, 0, 0], ["Rh", "3c", 0, 0.5, 0.5], ["C", "1b", 0.5, 0.5, 0.5]]}}, "notes_on_the_results": {"notes": ["The formation energy is relative to hcp Ho (taken without spin, though weak 5d moments would lower it by about 20 meV per atom), fcc Rh and graphite.", "The relaxed crystal is itself among the listed phases, one from the Materials Project, and the Materials Project or the COD lists a sample in its space group.", "No lower state came from starting with parallel spins.", "Its electrons could fill whole bands, but these overlap the next by at least 1.32 eV."]}, "run_times": {"relaxation_and_ground_state": ["Our DFT code, r²SCAN single point, 5 runs (5 atoms): from 4 s (500 k-points, light settings) to 7 s (1,372 k-points) on 4 vCPUs (AMD EPYC), summing to 29 s.", "Our DFT code, r²SCAN relaxation (5 atoms, 9×9×9 k-mesh, 6 steps): 8 s on 4 vCPUs (AMD EPYC).", "Our DFT code, r²SCAN single point with band energies (5 atoms, 686 k-points, bands at 118 k-points): 8 s on 4 vCPUs (AMD EPYC).", "Together these used 3.0 vCPU-minutes."]}}